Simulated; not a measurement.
{"formula": "Tm2MgSe4", "space_group": "Fd-3m", "property": "surface energy and band edges", "of": {"face": "(1 1 0)", "termination": "half a plane of Tm, with Se at 0.08 Å beneath it as cut"}, "method": {"name": "r²SCAN+rVV10 on a slab, with HSE06 for the band edges that are marked so", "program": "our DFT code", "known_error": "In our tests on ten faces, ionisation energies were on average 0.4 eV off in HSE06 and 0.8 in r²SCAN, and up to 1.1 and 1.7 too low (MgO), and seven faces' affinities 0.3 and 0.4 eV off on average, and up to 0.9 and 1.2; the surface energy is untested."}, "notes": ["The band edges are the crystal's own, and leave out the face's states in the gap.", "The cut leaves half of one plane on each side, and a face that ends in a whole plane can have very different values.", "The cut breaks 6.5 Tm–Se (2.81 Å) and 4.3 Mg–Se (2.58 Å) bonds per nm², for the two new faces together.", "The band edges leave out the 4f levels of Tm, which may really lie in the gap and set the ionisation energy or the affinity.", "The slab is bare and stoichiometric. A learned potential (PET-OMat) chose its cut and starting positions, from which r²SCAN+rVV10 relaxed it, with its middle held. A reconstruction may have been missed.", "The remaining notes are on the crystal's structure and ground state.", "Tm is calculated as trivalent, with its 4f electrons held in the core, so their moment and levels are left out. Its PAW file is pslibrary's, regenerated with an added f projector that was set by agreement with VASP.", "Tm's empty 4f level may really lie below the conduction band, and narrow the gap.", "The gap in r²SCAN+rVV10 is typically 20 to 30% too narrow, by our tests."], "caution": "Some of these results are doubtful; see the notes after them.", "values": {"surface_energy_J_per_m2": 1.06, "ionisation_energy_eV": 5.92, "electron_affinity_eV": 4.07, "ionisation_energy_hse06_eV": 6.17, "electron_affinity_hse06_eV": 3.94, "gap_at_face_eV": 0.87, "filled_surface_states_above_valence_top_eV": 0.97, "tensile_surface_stress_averaged_over_directions_N_per_m": 0.7, "outer_atoms_move_out_from_slab_middle_A": {"Tm": -0.29}}, "structure": {"origin_choice": 2, "cell": {"a": 11.449}, "sites": [["Tm", "16c", 0, 0, 0], ["Mg", "8b", 0.375, 0.375, 0.375], ["Se", "32e", 0.2449, 0.2449, 0.2449]], "relaxed_in": "r²SCAN+rVV10", "starting_structure": "a calculated one from the Materials Project", "slab": {"atoms": 70, "thickness_A": 20.2, "surface_cell": {"a": 8.1, "b": 11.45, "gamma": 90.0}}}, "ground_state": {"method": "r²SCAN+rVV10", "program": "our DFT code", "energy_above_hull_meV_per_atom": 1, "magnetic_order_without_4f_moments": "none"}, "notes_on_the_results": {"notes": ["Relaxing moves Mg atoms by up to 1.8 Å, so the values are of a face that has rearranged, and may no longer end as it was cut.", "The surface stress isn't converged with thickness: a thinner slab gives -0.1 N/m.", "Another cut of this face, which the learned potential puts about as low or lower, wasn't calculated to the end or failed a check.", "The remaining notes are on the crystal's structure and ground state.", "Learned potentials relaxed some other structures of this formula and put them higher, and DFT didn't calculate them, so one may still be lower."]}, "run_times": {"this_property": ["The learned potential PET-OMat, first guess at the structure, which DFT may not use (14 atoms): 7 s on 4 vCPUs (Intel Xeon).", "The learned potential PET-OMat, screening and relaxations of candidate slabs, 3 runs (at most 128 atoms): from 66 s (1 face) to 3.9 min (8 faces) on 16 vCPUs (AMD EPYC), summing to 6.5 min.", "Our DFT code, r²SCAN+rVV10 single point, 17 runs: from 16 s (42 atoms, 4 k-points, cell with vacuum) to 9.2 min (70 atoms, 35 k-points, cell with vacuum) on 16 vCPUs (Intel Xeon), summing to 42 min.", "Our DFT code, r²SCAN+rVV10 single point, 3 runs: from 13 s (14 atoms, 36 k-points) to 59 s (28 atoms, 24 k-points) on 4 vCPUs (Intel Xeon), summing to 1.9 min.", "Our DFT code, r²SCAN+rVV10 relaxation in a fixed cell, 6 runs (cell with vacuum): from 37 s (42 atoms, 4 k-points, 6 steps) to 3.9 min (84 atoms, 4 k-points, 9 steps) on 16 vCPUs (Intel Xeon), summing to 11 min.", "Our DFT code, r²SCAN+rVV10 single point with band energies, 3 runs (6 k-points, cell with vacuum): from 2.1 min (70 atoms, bands at 14 k-points) to 6.4 min (84 atoms, bands at 17 k-points) on 16 vCPUs (Intel Xeon), summing to 12 min.", "Our DFT code, r²SCAN+rVV10 single point with band energies (14 atoms, 3×3×3 k-mesh, bands at 1 k-point): 8 s on 4 vCPUs (Intel Xeon).", "Our DFT code, HSE06 single point, 3 runs: from 20 s (14 atoms, 3×3×3 k-mesh) to 1.8 h (42 atoms, 4 k-points, cell with vacuum) on 16 vCPUs (Intel Xeon), summing to 2.8 h.", "Our DFT code, HSE06 single point (56 atoms, 2 k-points, cell with vacuum): 28 min on 32 vCPUs (Intel Xeon).", "Together these used 78 vCPU-hours.", "These runs were for 5 cuts of its faces together."]}}